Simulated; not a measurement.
{"reaction": "[Ce(H₂O)₈]³⁺ + C₃H₆NO₂⁻ ⇌ [Ce(C₃H₆NO₂)(H₂O)₆]²⁺ + 2 H₂O", "what": "Binding of C₃H₆NO₂⁻, to give Ce(III) with 1 × β-alaninate, at a net charge of +2", "ligand": {"name": "β-alaninate", "as_a_neutral_molecule": "C₃H₇NO₂", "SMILES_without_its_movable_protons,_and_with_its_donors_numbered": "[NH2:1]CCC([O-:2])=[O:3]"}, "about": "An equilibrium in water at 25 °C and infinite dilution, of the sort that decides what wet etches, cleans and polishes dissolve and keep in solution. A complex here has one central atom, and is given in its lowest form found, with whatever number of bound waters that has. Ions and ligands are crossed to fill series, so many of these species would really precipitate, polymerise or react further, or form too slowly to be seen, and none of that is considered.", "series": ["Binding of C₃H₆NO₂⁻, to give M(III) with 1 × β-alaninate, at a net charge of +2", "Binding of L, with a charge of −1, to give Ce(III) with 1 × L, at a net charge of +2", "Binding of C₃H₆NO₂⁻, to give Ce(III) with n × β-alaninate, at a net charge of +3 − n"], "method": {"solvent": "There are two models of the water, both inside a continuum. The fuller one gives each solute 12 explicit outer waters, beyond any that are bound to its centre. The other has no outer waters. The continuum has no hydrogen bonds, and hydrates small or highly charged ions too weakly, so without outer waters a reaction that neutralises charge is often too favourable by many powers of ten.", "structures": "The learned potential OrbMol-v2, with a cheap continuum and corrections from DFT, searched the number of bound waters, the donors, the protons' places, the shape and the conformation. The lowest forms were then relaxed in B3LYP-D4 by PySCF, in C-PCM water with SMD's radii, with def2-SVP on H to F, def2-TZVP on heavier atoms (less the main groups' f functions), and diffuse functions on N, chalcogens and halogens. They were ranked by their free energy in ωB97M-V, the main method, less 8 kJ/mol for each bound water, which is our estimate of its gain from outer waters. The lowest was given outer waters, as were any close second and any likely form with one or two more bound waters, which may last only among outer ones. The lowest of those was then taken, by that method and the potential's vibrations, or by DFT's own where those were in doubt. It's used in every method. The model with no outer waters uses the form from which that cluster was begun, which needn't be its own lowest. Except under its clusters, a species is described below as it is with no outer waters.", "outer_waters": "The learned potential searched about 250 arrangements of the outer waters on that form, and B3LYP-D4 relaxed the whole of the likeliest cluster in which the solute keeps its protons and ligands. Its vibrations are from one-sided differences of DFT's forces, less the potential's estimate of their anharmonic error. A solute X has the chemical potential of X(H₂O)₁₂, less that of (H₂O)₁₂ at a twelfth of the liquid's concentration. One minimum so stands for the liquid's many arrangements. Bound waters may come off as it relaxes, which leaves more than 12 outer ones, and those further ones are subtracted at water's own chemical potential. The solute's conformation isn't searched again among the waters, so it may keep an inner hydrogen bond that they would really open. A free ligand, or an ion with only water's ligands, usually has the mean of two or three independent searches. Any CCSD(T) value with outer waters is ωB97M-V's, plus what CCSD(T) changes in the reaction without them, in which each proton is for this counted as H₃O⁺ less H₂O. There is none if a species has another form among the waters.", "free_energies": "All methods share the terms for nuclear motion: a rigid rotor with B3LYP-D4's unscaled harmonic vibrations, from differences of its forces, with Grimme's free-rotor entropy for modes under about 100 cm⁻¹. Small imaginary wavenumbers, which waters' nearly free turns often give, count as real. The terms include the spin's multiplicity and the symmetry number, which for a complex and its clusters is that of its donors on the nearest ideal polyhedron, halved if it's chiral and its ligand isn't. A linear complex has the whole molecule's, if that is larger. Other forms, conformers and orbital degeneracy aren't counted. Solutes are at 1 mol/L, and water is the pure liquid.", "stand_ins": "So it searched again, with a closed-shell element standing in for the centre, for the forms and outer waters of [Ce(H₂O)₈]³⁺, and for the forms and outer waters of [Ce(C₃H₆NO₂)(H₂O)₆]²⁺. DFT relaxed both results with the real element, and the second was taken if it was clearly lower or a new form.", "energies": "Final energies are single points by PySCF, in the def2-TZVPD basis with density fitting, in SMD's continuum of water at 25 °C, with SMD18's radii for Br and I and at least 2 Å for each metal. Elements past Kr have def2's scalar-relativistic core potentials, and there is no other relativity, no spin–orbit coupling and no counterpoise correction. The second continuum is C-PCM, with 1.2 times the van der Waals radii (1.32 Å for H, and at least 2.4 Å for metals) and no surface tensions. The values in a vacuum are on the same structures. There most ions with two or more negative charges don't bind their last electrons, which only the basis holds in. Ce has def2-TZVP, with no diffuse functions. Open shells are unrestricted. Several fillings of the centre's open shell were tried where its levels lie close. ", "water": "With outer waters, a water molecule's chemical potential is the step from (H₂O)₁₂ to (H₂O)₁₃, by the means of about 16 searches of each. Without them, it's that of one molecule in the continuum, at 55.34 mol/L.", "properties": "Charges, spins and Wiberg's bond orders are of ωB97M-V's orbitals in SMD, in intrinsic atomic orbitals that are built on the free atoms' Hartree–Fock orbitals. The frontier levels are that calculation's too, where the lowest empty one is often a diffuse state, and the dipole is about the centre of mass.", "tests": "Of 464 species that were searched again with twice the starts, 13 came out over 14 kJ/mol lower with outer waters, which is 2.5 powers of ten in a constant, and 13 as much higher. The largest fall was 25 kJ/mol. Of 925 searches of outer waters on ions that had several, 1 ended over 25 kJ/mol above their middle one, or the lower of two. Such a stray is left out, but wouldn't be noticed in a complex with a ligand, which nearly always has only one. In 189 reactions with no outer waters, ωB97M-V/def2-QZVPPD was 2.9 kJ/mol from the main method on average (4.2% of their free energies' mean size). In 189 reactions with no outer waters, ωB97M-V by Psi4 was 0.9 kJ/mol from the main method on average (1.3% of their free energies' mean size).", "runs": "The runs below include those on rival forms, whose warnings needn't apply to the forms that are used."}, "results": [{"model": "with 12 outer waters", "equation": "[Ce(H₂O)₈]³⁺ + C₃H₆NO₂⁻ ⇌ [Ce(C₃H₆NO₂)(H₂O)₆]²⁺ + 2 H₂O", "known_error": "Against 553 binding constants that were measured, or follow from measured constants, ωB97M-V's values with 12 outer waters were 2.5 powers of ten off on average (50% of their mean size), with a mean error of +1.8. The other methods' average misses were: PBE0-D3(BJ) 3.3, r²SCAN-D4 2.9, CCSD(T) 2.5 (on 131). Between like-charged cases that differ only in the ion or the ligand, the 2741 changes were off by 67% of their measured mean size, and 92% of the 1754 of a power of ten or more had the right sign. Within one oxidation state, the 2708 changes were off by 67% of their measured mean size, and 92% of the 1736 of a power of ten or more had the right sign. The check of ωB97M-V, whose marks were 2 powers of ten, 50% and 85%, was missed. For the 172 with a ligand that we class, like this one, as binding by two donors, the mean error was +2.3, with a standard deviation of 1.8. For the 51 with this case's charges, the mean error was +0.3, with a standard deviation of 2.1. For the 12 with this ion, the mean error was +1.8, with a standard deviation of 2.0. Too few have this ligand to give an error for those.", "scatter": "Independent searches of one solute's outer waters scatter by about 6 kJ/mol, which here is a standard deviation of about 1.4 in the value.", "log₁₀ K of binding": {"ωB97M-V": 2.9, "PBE0-D3(BJ)": 4.7, "r²SCAN-D4": 4.1}, "agreement": "The 3 methods agree in sign, and span 1.8, or 62% of ωB97M-V's value. They share the structures and the model of the water, whose errors aren't in that spread."}, {"model": "with no outer waters", "equation": "[Ce(H₂O)₈]³⁺ + C₃H₆NO₂⁻ ⇌ [Ce(C₃H₆NO₂)(H₂O)₆]²⁺ + 2 H₂O", "known_error": "Against 553 binding constants that were measured, or follow from measured constants, ωB97M-V's values with no outer waters were 9.3 powers of ten off on average (185% of their mean size), with a mean error of +9.3. The other methods' average misses were: PBE0-D3(BJ) 10.0, r²SCAN-D4 10.1, LC-ωPBE-D3(BJ) 10.4, CCSD(T) 9.1 (on 188). Between like-charged cases that differ only in the ion or the ligand, the 2741 changes were off by 121% of their measured mean size, and 93% of the 1754 of a power of ten or more had the right sign. Within one oxidation state, the 2708 changes were off by 120% of their measured mean size, and 93% of the 1736 of a power of ten or more had the right sign. The check of ωB97M-V, whose marks were 2 powers of ten, 50% and 85%, was missed. For the 172 with a ligand that we class, like this one, as binding by two donors, the mean error was +9.8, with a standard deviation of 4.6. For the 51 with this case's charges, the mean error was +10.5, with a standard deviation of 5.4. For the 12 with this ion, the mean error was +8.8, with a standard deviation of 4.4. Too few have this ligand to give an error for those.", "log₁₀ K of binding": {"ωB97M-V": 9.6, "PBE0-D3(BJ)": 10.5, "r²SCAN-D4": 10.7, "LC-ωPBE-D3(BJ)": 10.3}, "agreement": "The 4 methods agree in sign, and span 1.1, or 11% of ωB97M-V's value. They share the structures and the model of the water, whose errors aren't in that spread.", "in_another_continuum": {"ωB97M-V in C-PCM": 18.2}}], "free_energy's_parts_kJ_per_mol": {"ωB97M-V energy in a vacuum": -1230.7, "ωB97M-V SMD solvation": 1175.5, "B3LYP-D4 nuclear motion, with spin and symmetry": 0.4, "total with no outer waters": -54.7, "ωB97M-V change to the model with outer waters": 38.0, "total with 12 outer waters": -16.8}, "species": [{"species": "[Ce(H₂O)₈]³⁺", "spin": "doublet", "spins_tried": ["doublet"], "ωB97M-V_⟨S²⟩": 0.75, "coordination_number": 8, "shape": "square antiprismatic", "bonds_to_the_centre": [{"donor": "H₂O", "B3LYP-D4_lengths_Å": [2.553, 2.557, 2.558, 2.562, 2.57, 2.571, 2.587, 2.587], "ωB97M-V_bond_orders": [0.32, 0.32, 0.32, 0.32, 0.31, 0.31, 0.3, 0.3]}], "ωB97M-V_charges_e": {"Ce": 1.59, "H₂O, on average": 0.18}, "ωB97M-V_spin_on_the_centre": 1.0, "most_positive_proton": {"on": "O", "ωB97M-V_charge_e": 0.432, "B3LYP-D4_bond_length_Å": 0.971}, "ωB97M-V_levels_eV": {"highest filled": -9.406, "lowest empty": 0.148}, "ωB97M-V_dipole_D": 0.64, "ωB97M-V_SMD_solvation_energy_kJ_per_mol": -1853.2, "B3LYP-D4_zero_point_energy_kJ_per_mol": 493.0, "symmetry_number": 8, "searched": {"relaxations by the learned potential": 528, "constitutions ranked by DFT": 22, "forms that DFT began to relax": 13}, "other_forms": [{"form": "[Ce(H₂O)₉]³⁺", "spin": "doublet", "shape": "tricapped trigonal prismatic", "donors": {"H₂O": 9}, "free_energy_above_it_with_no_outer_waters_kJ_per_mol": {"ωB97M-V": -2.5, "PBE0-D3(BJ)": 3.0, "r²SCAN-D4": -5.6, "LC-ωPBE-D3(BJ)": 4.5}}, {"form": "[Ce(H₂O)₇]³⁺", "spin": "doublet", "shape": "capped octahedral", "donors": {"H₂O": 7}, "free_energy_above_it_with_no_outer_waters_kJ_per_mol": {"ωB97M-V": 10.2, "PBE0-D3(BJ)": 6.1, "r²SCAN-D4": 14.4, "LC-ωPBE-D3(BJ)": 4.2}}], "forms_compared_with_outer_waters": {"about": "Each is from its own search, and as DFT left it. ", "forms": [{"form": "[Ce(H₂O)₈]³⁺", "spin": "doublet", "shape": "square antiprismatic", "donors": {"H₂O": 8}}, {"form": "[Ce(H₂O)₉]³⁺", "spin": "doublet", "shape": "capped square antiprismatic", "donors": {"H₂O": 9}}]}, "its_clusters_with_outer_waters": [{"hydrogen_bonds_given_to_the_outer_waters": 15, "hydrogen_bonds_taken_from_them": 6, "ωB97M-V_charge_on_them_e": 0.63, "B3LYP-D4_bonds_to_the_centre_Å": {"H₂O": [2.527, 2.54, 2.597, 2.598, 2.6, 2.601, 2.615, 2.618]}, "ωB97M-V_chemical_potential_less_that_with_no_outer_waters_kJ_per_mol": -4.1}, {"hydrogen_bonds_given_to_the_outer_waters": 15, "hydrogen_bonds_taken_from_them": 2, "ωB97M-V_charge_on_them_e": 0.85, "B3LYP-D4_bonds_to_the_centre_Å": {"H₂O": [2.527, 2.531, 2.538, 2.554, 2.568, 2.568, 2.625, 2.665]}, "ωB97M-V_chemical_potential_less_that_with_no_outer_waters_kJ_per_mol": -20.2}]}, {"species": "C₃H₆NO₂⁻", "spin": "singlet", "most_positive_proton": {"on": "N", "ωB97M-V_charge_e": 0.297, "B3LYP-D4_bond_length_Å": 1.021}, "ωB97M-V_most_negative_donor's_charge_e": -0.79, "ωB97M-V_levels_eV": {"highest filled": -9.236, "lowest empty": 1.227}, "ωB97M-V_dipole_D": 9.16, "ωB97M-V_SMD_solvation_energy_kJ_per_mol": -305.6, "B3LYP-D4_zero_point_energy_kJ_per_mol": 248.9, "symmetry_number": 1, "searched": {"relaxations by the learned potential": 176, "constitutions ranked by DFT": 1, "forms that DFT began to relax": 5}, "its_clusters_with_outer_waters": [{"hydrogen_bonds_given_to_the_outer_waters": 0, "hydrogen_bonds_taken_from_them": 6, "ωB97M-V_charge_on_them_e": -0.46, "ωB97M-V_chemical_potential_less_that_with_no_outer_waters_kJ_per_mol": -20.6}, {"hydrogen_bonds_given_to_the_outer_waters": 0, "hydrogen_bonds_taken_from_them": 6, "ωB97M-V_charge_on_them_e": -0.46, "ωB97M-V_chemical_potential_less_that_with_no_outer_waters_kJ_per_mol": -15.7}, {"hydrogen_bonds_given_to_the_outer_waters": 0, "hydrogen_bonds_taken_from_them": 6, "ωB97M-V_charge_on_them_e": -0.47, "ωB97M-V_chemical_potential_less_that_with_no_outer_waters_kJ_per_mol": -18.3}]}, {"species": "[Ce(C₃H₆NO₂)(H₂O)₆]²⁺", "spin": "doublet", "spins_tried": ["doublet"], "ωB97M-V_⟨S²⟩": 0.75, "coordination_number": 8, "shape": "distorted dodecahedral", "bonds_to_the_centre": [{"donor": "carboxyl O of C₃H₆NO₂", "B3LYP-D4_lengths_Å": [2.535, 2.544], "ωB97M-V_bond_orders": [0.34, 0.34]}, {"donor": "H₂O", "B3LYP-D4_lengths_Å": [2.527, 2.561, 2.578, 2.582, 2.583, 2.592], "ωB97M-V_bond_orders": [0.36, 0.31, 0.31, 0.3, 0.3, 0.3]}], "ωB97M-V_charges_e": {"Ce": 1.53, "C₃H₆NO₂": -0.44, "H₂O, on average": 0.15}, "ωB97M-V_spin_on_the_centre": 1.01, "most_positive_proton": {"on": "O", "ωB97M-V_charge_e": 0.431, "B3LYP-D4_bond_length_Å": 0.971}, "ωB97M-V_levels_eV": {"highest filled": -9.082, "lowest empty": 0.254}, "ωB97M-V_dipole_D": 16.31, "ωB97M-V_SMD_solvation_energy_kJ_per_mol": -921.6, "B3LYP-D4_zero_point_energy_kJ_per_mol": 625.7, "symmetry_number": 1, "searched": {"relaxations by the learned potential": 1060, "constitutions ranked by DFT": 141, "forms that DFT began to relax": 33}, "other_forms": [{"form": "[Ce(C₃H₆NO₂)(H₂O)₇]²⁺", "spin": "doublet", "shape": "capped square antiprismatic", "donors": {"carboxyl O of C₃H₆NO₂": 2, "H₂O": 7}, "free_energy_above_it_with_no_outer_waters_kJ_per_mol": {"ωB97M-V": -0.4, "PBE0-D3(BJ)": 5.1, "r²SCAN-D4": -0.2, "LC-ωPBE-D3(BJ)": 6.1}}, {"form": "[Ce(C₃H₆NO₂)(H₂O)₆]²⁺", "spin": "doublet", "shape": "capped trigonal prismatic", "donors": {"carboxyl O of C₃H₆NO₂": 1, "H₂O": 6}, "free_energy_above_it_with_no_outer_waters_kJ_per_mol": {"ωB97M-V": 9.5, "PBE0-D3(BJ)": 0.8, "r²SCAN-D4": 4.4, "LC-ωPBE-D3(BJ)": 5.1}}], "B3LYP-D4_harmonic_wavenumbers_cm⁻¹": "48i 12i 34 42 49 55 62 66 71 79 86 89 98 108 111 114 118 132 136 143 186 195 214 224 229 232 242 247 249 261 264 270 278 302 332 362 367 372 386 399 402 441 493 649 657 727 880 897 963 974 1040 1068 1088 1134 1256 1292 1339 1401 1420 1464 1488 1522 1558 1563 1564 1567 1569 1592 1639 2610 3033 3063 3100 3124 3473 3546 3754 3755 3756 3757 3758 3801 3832 3835 3835 3836 3838", "B3LYP-D4_atoms_Å": "Ce 0.000 0.000 0.000; N 3.538 -2.669 0.761; C 4.514 -1.568 0.653; C 4.069 -0.350 1.467; C 2.696 0.117 1.037; O 2.494 0.421 -0.180; O 1.730 0.123 1.862; H 3.882 -3.482 0.244; H 3.462 -2.973 1.735; H 5.518 -1.873 0.995; H 4.599 -1.293 -0.409; H 4.787 0.469 1.301; H 4.054 -0.582 2.541; O 1.053 -2.286 -0.219; O -1.308 1.677 1.465; O 0.267 -0.295 -2.530; O 0.180 2.382 -1.006; O -1.051 -1.307 1.964; O -2.367 -0.683 -0.759; H 0.184 -1.199 -2.875; H -1.672 -2.009 1.711; H -2.684 -0.363 -1.619; H -0.646 2.823 -1.261; H 1.998 -2.428 0.160; H -1.684 2.471 1.054; H -3.103 -0.545 -0.142; H 0.768 2.473 -1.772; H -2.015 1.310 2.019; H -0.408 -1.734 2.552; H 0.512 -3.005 0.143; H -0.278 0.257 -3.114", "forms_compared_with_outer_waters": {"about": "Each is from its own search, and as DFT left it. Their free energies are by ωB97M-V and the learned potential's vibrations, and are unsure by about 10 kJ/mol. ", "forms": [{"form": "[Ce(C₃H₆NO₂)(H₂O)₆]²⁺", "spin": "doublet", "shape": "square antiprismatic", "donors": {"carboxyl O of C₃H₆NO₂": 2, "H₂O": 6}, "free_energy_kJ_per_mol": 0}, {"form": "[Ce(C₃H₆NO₂)(H₂O)₇]²⁺", "spin": "doublet", "shape": "tricapped trigonal prismatic", "donors": {"carboxyl O of C₃H₆NO₂": 2, "H₂O": 7}, "free_energy_kJ_per_mol": 21}]}, "its_clusters_with_outer_waters": [{"hydrogen_bonds_given_to_the_outer_waters": 10, "hydrogen_bonds_taken_from_them": 5, "ωB97M-V_charge_on_them_e": 0.36, "B3LYP-D4_bonds_to_the_centre_Å": {"carboxyl O of C₃H₆NO₂": [2.594, 2.606], "H₂O": [2.524, 2.535, 2.556, 2.568, 2.59, 2.605]}, "ωB97M-V_chemical_potential_less_that_with_no_outer_waters_kJ_per_mol": -10.5}], "the_first_cluster's_B3LYP-D4_atoms_Å": "Ce 0.000 0.000 0.000; N 3.824 -1.873 1.668; C 4.667 -0.722 1.300; C 4.020 0.598 1.735; C 2.633 0.732 1.152; O 2.478 0.799 -0.104; O 1.611 0.700 1.908; H 4.309 -2.742 1.437; H 3.680 -1.893 2.682; H 5.674 -0.783 1.748; H 4.794 -0.730 0.206; H 4.640 1.433 1.374; H 3.961 0.654 2.831; O 1.546 -2.035 0.245; O -1.309 1.943 1.103; O -0.147 -1.173 -2.242; O 0.123 2.056 -1.460; O -1.038 -1.216 1.995; O -2.514 -0.313 -0.605; H 0.660 -1.626 -2.541; H -1.367 -2.141 1.796; H -2.787 0.192 -1.417; H -0.709 2.575 -1.525; H 2.383 -1.975 0.833; H -1.791 2.443 0.410; H -3.047 0.048 0.122; H 0.532 2.014 -2.356; H -2.003 1.566 1.696; H -0.370 -1.296 2.721; H 1.149 -2.921 0.420; H -0.487 -0.678 -3.027; O 3.232 0.135 -2.666; H 2.955 -0.806 -2.663; H 3.115 0.407 -1.728; O -2.372 3.156 -1.196; H -2.655 4.051 -1.437; H -2.800 2.539 -1.835; O 0.473 -4.568 0.411; H 0.992 -5.277 0.820; H 0.497 -4.737 -0.567; O 2.406 -2.557 -2.272; H 3.262 -3.010 -2.317; H 2.231 -2.391 -1.308; O 0.557 -4.677 -2.304; H 0.947 -5.467 -2.707; H 1.228 -3.967 -2.425; O -2.991 0.538 2.754; H -3.853 0.276 2.397; H -2.381 -0.211 2.544; O -1.928 -3.660 1.392; H -1.102 -4.084 1.063; H -2.457 -3.488 0.577; O 1.368 1.664 -3.865; H 2.100 1.090 -3.501; H 1.794 2.379 -4.360; O -3.111 1.096 -2.822; H -3.945 0.930 -3.287; H -2.386 0.884 -3.462; O -0.961 0.376 -4.331; H -0.121 0.901 -4.328; H -1.043 -0.008 -5.217; O 0.970 -1.086 3.852; H 1.568 -1.849 3.835; H 1.381 -0.426 3.244; O -3.233 -2.965 -0.937; H -3.028 -2.003 -0.864; H -4.200 -3.020 -0.917"}], "run_times": ["a search by a learned potential (OrbMol-v2, with a cheap continuum), with single points by B3LYP-D4 in C-PCM water in PySCF, 3 runs (3 to 31 atoms): 18 to 640 s each on 8 vCPUs (AMD EPYC).", "relaxation of the likeliest forms by B3LYP-D4 in C-PCM water, in PySCF, 8 runs (28 to 37 atoms): 551 to 4,579 s each on 16 vCPUs (AMD EPYC, Intel Xeon).", "a search by a learned potential (OrbMol-v2, with a cheap continuum), with single points and forces by B3LYP-D4 in C-PCM water in PySCF (31 atoms): 680 s on 8 vCPUs (AMD EPYC).", "a search by a learned potential (OrbMol-v2, with a cheap continuum and a closed-shell stand-in for the centre), with single points by B3LYP-D4 in C-PCM water in PySCF (28 atoms): 506 s on 8 vCPUs (AMD EPYC).", "a search by a learned potential (OrbMol-v2, with a cheap continuum and a closed-shell stand-in for the centre), with single points and forces by B3LYP-D4 in C-PCM water in PySCF (28 atoms): 740 s on 8 vCPUs (AMD EPYC).", "relaxation of the likeliest forms by B3LYP-D4 in C-PCM water, in PySCF (19 atoms): 372 s on 8 vCPUs (AMD EPYC).", "relaxation of the likeliest forms by B3LYP-D4 in C-PCM water, in PySCF, 2 runs (3 to 12 atoms): 17 to 199 s each on 4 vCPUs (AMD EPYC).", "vibrations by B3LYP-D4 in C-PCM water, in PySCF, 2 runs (3 to 12 atoms): 5 to 190 s each on 4 vCPUs (AMD EPYC).", "def2-TZVPD single points in PySCF, in four functionals in SMD water, and in ωB97M-V also in C-PCM and a vacuum, 8 runs (3 to 25 atoms): 11 to 1,155 s each on 4 vCPUs (AMD EPYC, Intel Xeon).", "def2-TZVPD single points in PySCF, in four functionals in SMD water, and in ωB97M-V also in C-PCM and a vacuum, 14 runs (28 to 37 atoms): 748 to 2,989 s each on 8 vCPUs (AMD EPYC, Intel Xeon).", "vibrations by B3LYP-D4 in C-PCM water, in PySCF, 6 runs (28 to 34 atoms): 1,016 to 1,560 s each on 32 vCPUs (AMD EPYC, Intel Xeon).", "vibrations by B3LYP-D4 in C-PCM water, in PySCF, 2 runs (22 to 25 atoms): 736 to 1,107 s each on 16 vCPUs (AMD EPYC).", "a search of outer waters by a learned potential (OrbMol-v2, with a cheap continuum), 9 runs (48 to 70 atoms): 503 to 1,829 s each on 32 vCPUs (AMD EPYC, Intel Xeon).", "relaxation with outer waters by B3LYP-D4 in C-PCM water, in PySCF, 12 runs (61 to 70 atoms): 1,302 to 2,666 s each on 32 vCPUs (AMD EPYC, Intel Xeon).", "a search of outer waters by a learned potential (OrbMol-v2, with a cheap continuum), with a closed-shell stand-in for the centre, 6 runs (61 to 70 atoms): 1,334 to 2,475 s each on 32 vCPUs (AMD EPYC, Intel Xeon).", "def2-TZVPD single points in PySCF, in three functionals in SMD water, 5 runs (61 to 67 atoms): 1,321 to 2,738 s each on 32 vCPUs (AMD EPYC, Intel Xeon).", "vibrations with outer waters by B3LYP-D4 in C-PCM water, in PySCF, 20 runs (48 to 67 atoms): 1,725 to 6,614 s each on 32 vCPUs (AMD EPYC, Intel Xeon).", "relaxation with outer waters by B3LYP-D4 in C-PCM water, in PySCF, 3 runs (48 atoms): 413 to 941 s each on 16 vCPUs (AMD EPYC).", "def2-TZVPD single points in PySCF, in three functionals in SMD water, 3 runs (48 atoms): 660 to 746 s each on 16 vCPUs (AMD EPYC).", "a search by a learned potential (OrbMol-v2, with a cheap continuum), with single points by B3LYP-D4 in C-PCM water in PySCF, 2 runs (37 atoms): 1,316 to 2,084 s each on 16 vCPUs (AMD EPYC).", "a search by a learned potential (OrbMol-v2, with a cheap continuum), with single points and forces by B3LYP-D4 in C-PCM water in PySCF (40 atoms): 4,216 s on 16 vCPUs (AMD EPYC).", "relaxation of the likeliest forms by B3LYP-D4 in C-PCM water, in PySCF (40 atoms): 5,280 s on 32 vCPUs (Intel Xeon).", "a search by a learned potential (OrbMol-v2, with a cheap continuum and a closed-shell stand-in for the centre), with single points by B3LYP-D4 in C-PCM water in PySCF (37 atoms): 3,497 s on 16 vCPUs (AMD EPYC).", "a search by a learned potential (OrbMol-v2, with a cheap continuum and a closed-shell stand-in for the centre), with single points and forces by B3LYP-D4 in C-PCM water in PySCF (40 atoms): 3,639 s on 16 vCPUs (AMD EPYC).", "def2-TZVPD single points in PySCF, in three functionals in SMD water (70 atoms): 1,690 s on 60 vCPUs (Intel Xeon)."]}